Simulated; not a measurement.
{"title": "The residual resistivity of TiSi (FeB type) with Ti on sites of Si, 12.0 for each 100 of all its sites, which is 24% of its Si sites", "composition, at.%": {"Ti": 62.0, "Si": 38.0}, "the perfect crystal": "TiSi (FeB type), Pnma (62)", "series": ["The residual resistivity of TiSi (FeB type) with Ti on sites of Si", "The residual resistivity of TiSi (FeB type) with defects, about 12 for each 100 of all the crystal's sites", "The residual resistivity of silicides with the other element on sites of Si, about 12 for each 100 of all the crystal's sites"], "method": "The Kubo–Greenwood formula, summed by our own script on the levels and velocities of plane-wave PAW DFT in VASP 6.6.1, in PBEsol, r²SCAN and LDA, all on structures that PBEsol relaxed at 400 eV on 2×2×2 k-points. Each method has one self-consistent run on each cell, on 8 other inequivalent k-points, at 400 eV, with a Gaussian smearing of 0.1 eV and the PBE PAW datasets Si and Ti_pv. The moments are collinear and began parallel, but were free to turn over, and no other magnetic order was tried. Each spin's resistivity is fitted alone, and the two are combined in parallel, as if no spin flipped. PBEsol comes first, since r²SCAN tends to overestimate metals' moments. Since weak moments are easily lost, each run's charge first settled without spin, and moments of 1.2 μB on each Ti then had 20 steps of plain mixing, before Pulay's. The atoms' relaxation had no spin. The perfect crystal was run without spin. A periodic cell conducts perfectly by itself, so each one's conductivity, as a mean over directions, was summed with an added scattering rate η of 0.1 to 0.5 eV (a Lorentzian's half width), and fitted to 1/(ρ + aη) + cη. The result is the cells' mean ρ, and the extrapolation is our own. The atoms are at rest, so it leaves out phonons, as well as grain boundaries, surfaces, spin–orbit coupling and localisation beyond the cell.", "structures found by": "Three supercells of different shapes each had 96 Ti and 96 Si sites. In each, 23 random Si atoms were replaced by Ti. Each cell was shaken and relaxed on the learned potential PET-MAD, and PBEsol then relaxed its atoms and its cell. The disorder is frozen in, and wasn't annealed. We didn't calculate whether the crystal would hold so much, or would hold it in this form, so a real film may instead have other defects, clusters or a second phase.", "our tests": "We compared about 680 of our results with about 3 defects for each 100 sites, in PBEsol, with the dilute limit by another method and program, which they needn't match exactly. In hosts with ample carriers, about 530 defects with no spin gave a median of 0.99 times that limit, with four fifths between 0.78 and 1.22 times, and all between 0.3 and 2.5. Another 70 weak scatterers, whose limit is under 5 µΩ·cm, gave 0.8 to 2.3 times, and 34 that were run with spin 0.2 to 1.9. In semimetals and other hosts with few carriers, 46 gave 0.1 to 3.3 times. That leaves out the cases that we call unresolved and ten whose guests lay in another place, and no larger amount was compared. The functionals share these errors, so their spread is no bound on them.", "lab check": "This method narrowly passed its lab check on crystals. r²SCAN (or PBEsol, for three with moments) was off by a factor of 1.32 on average, where our limit for passing is 1.35, against the measured residual resistivities of 21 crystals with 2 to 26% of vacancies or solutes. It gave 0.6 to 1.3 times the measured value, but 3.5 times for one nitride whose perfect crystal is unstable. It put in the right order all ten pairs that differ only in amount, and whose measured values differ by over 20%. None had interstitials or exchanged atoms, and none was of NiAl, TiN, Ru, Mo, Rh or Ir.", "doubts": ["Its moments began parallel, and its electrons' spins never flip. Unaligned moments or spin–orbit coupling could raise the value. r²SCAN tends to overestimate metals' moments.", "Some of these results are doubtful; see the notes after them."], "results": {"PBEsol": {"the residual resistivity, in µΩ·cm": 180, "the same from each cell alone, µΩ·cm": [180, 179, 180], "the same from η of 0.2 to 0.6 eV, µΩ·cm": 180, "the same for each spin alone, along the starting moments and against them, as a mean over the cells with spin, µΩ·cm": [360, 360], "the same for the perfect crystal, which should give zero, µΩ·cm": 35.9, "states at the Fermi level, per eV and atom": 0.81, "the perfect crystal's states there": 0.27, "mean and largest size of an atom's moment, μB": [0.0, 0.03], "each cell's net moment and the sum of its atoms' moments' sizes, μB": [[0.0, 0.0], [0.0, 0.0], [0.1, 0.1]]}, "r²SCAN": {"the residual resistivity, in µΩ·cm": 193, "the same from each cell alone, µΩ·cm": [191, 188, 201], "the same from η of 0.2 to 0.6 eV, µΩ·cm": 194, "the same for each spin alone, along the starting moments and against them, as a mean over the cells with spin, µΩ·cm": [380, 390], "the same for the perfect crystal, which should give zero, µΩ·cm": 35.7, "states at the Fermi level, per eV and atom": 0.67, "the perfect crystal's states there": 0.24, "mean and largest size of an atom's moment, μB": [0.08, 0.72], "each cell's net moment and the sum of its atoms' moments' sizes, μB": [[10.2, 14.7], [7.6, 12.7], [12.3, 19.8]]}, "LDA": {"the residual resistivity, in µΩ·cm": 178, "the same from each cell alone, µΩ·cm": [178, 177, 178], "the same from η of 0.2 to 0.6 eV, µΩ·cm": 178, "the same for each spin alone, along the starting moments and against them, as a mean over the cells with spin, µΩ·cm": [360, 360], "the same for the perfect crystal, which should give zero, µΩ·cm": 36.3, "states at the Fermi level, per eV and atom": 0.82, "the perfect crystal's states there": 0.28, "mean and largest size of an atom's moment, μB": [0.0, 0.0], "each cell's net moment and the sum of its atoms' moments' sizes, μB": [[0.0, 0.0], [0.0, 0.0], [0.0, 0.0]]}}, "the methods' range, as % of their mean": 8, "the resistivity over the number of defects for each 100 of all the sites, µΩ·cm": {"PBEsol": 15, "r²SCAN": 16, "LDA": 15}, "the relaxed cells, in PBEsol": {"density, g/cm³": 4.42, "the perfect crystal's density, g/cm³": 4.34, "swelling over the perfect crystal with as many sites, % by volume (unsure by 0.5 points or more)": 4.3, "the largest principal strain of any cell against the perfect crystal, at equal volumes, % (unsure by up to 2 points)": 8.6, "rms move of the atoms from their sites, Å": 0.29, "shortest and typical distance from an atom of the first element to the nearest of the second, Å": {"Si–Si": [2.35, 2.44], "Si–Ti": [2.42, 2.53], "Ti–Ti": [2.42, 2.68]}}, "the first cell": {"vectors, Å": [[-12.415, 0.002, -0.014], [0.002, -15.446, 0.09], [0.017, -0.096, 15.194]], "atoms, Å": [["Si", -3.11, -10.57, 4.2], ["Si", -3.31, -8.54, 0.71], ["Si", -0.27, -8.58, 1.83], ["Si", -0.32, -8.67, 6.89], ["Si", -5.95, -10.81, 8.41], ["Si", -3.02, -10.63, 14.5], ["Si", -3.29, -8.79, 10.89], ["Si", -0.33, -8.73, 11.95], ["Si", -2.84, -6.67, 4.39], ["Si", -3.6, -4.84, 0.81], ["Si", -0.23, -4.83, 1.87], ["Si", -6.11, -6.64, 3.04], ["Si", -3.0, -6.81, 9.35], ["Si", -3.58, -4.85, 5.82], ["Si", -0.05, -4.93, 6.86], ["Si", -2.8, -6.75, 14.52], ["Si", -3.47, -4.93, 10.9], ["Si", -0.09, -5.06, 11.97], ["Si", -5.94, -6.83, 13.3], ["Si", -2.85, -2.99, 4.37], ["Si", -3.23, -1.05, 0.8], ["Si", -0.34, -1.15, 1.9], ["Si", -5.98, -2.87, 3.17], ["Si", -3.23, -1.08, 5.9], ["Si", -5.99, -2.83, 8.34], ["Si", -2.83, -3.14, 14.6], ["Si", -5.97, -2.95, 13.35], ["Si", -2.7, -14.66, 4.49], ["Si", -0.19, -12.51, 1.71], ["Si", -5.95, -14.59, 3.34], ["Si", -2.9, -14.53, 9.56], ["Si", -3.15, -12.69, 5.89], ["Si", -5.9, -14.59, 8.4], ["Si", -3.33, -12.56, 10.85], ["Si", -0.19, -12.46, 12.06], ["Si", -5.86, -14.62, 13.48], ["Si", -8.94, -10.71, 4.43], ["Si", -6.72, -8.71, 1.84], ["Si", -12.19, -10.58, 3.21], ["Si", -8.91, -10.71, 9.46], ["Si", -12.36, -10.61, 8.34], ["Si", -8.8, -10.73, 14.55], ["Si", -9.51, -8.86, 10.87], ["Si", -6.36, -8.9, 12.03], ["Si", -12.12, -10.54, 13.34], ["Si", -9.06, -6.75, 4.38], ["Si", -9.42, -4.75, 0.76], ["Si", -12.13, -6.74, 3.25], ["Si", -9.0, -6.89, 9.5], ["Si", -11.98, -6.83, 8.25], ["Si", -9.04, -6.93, 14.52], ["Si", -12.05, -6.9, 13.42], ["Si", -9.19, -2.88, 4.43], ["Si", -9.6, -0.96, 0.73], ["Si", -6.54, -0.93, 1.79], ["Si", -12.04, -2.97, 3.3], ["Si", -9.03, -2.87, 9.57], ["Si", -9.49, -0.93, 5.87], ["Si", -12.31, -2.99, 8.45], ["Si", -8.95, -2.96, 14.53], ["Si", -9.83, -0.95, 10.89], ["Si", -6.35, -0.97, 11.92], ["Si", -12.09, -3.14, 13.39], ["Si", -9.07, -14.46, 4.44], ["Si", -6.21, -12.65, 1.84], ["Si", -12.2, -14.52, 3.33], ["Si", -9.13, -14.51, 9.51], ["Si", -9.83, -12.59, 5.88], ["Si", -6.46, -12.74, 7.02], ["Si", -12.02, -14.45, 8.25], ["Si", -9.28, -14.58, 14.49], ["Si", -9.57, -12.55, 10.88], ["Si", -6.43, -12.67, 12.1], ["Ti", -2.05, -10.48, 1.84], ["Ti", -4.22, -8.33, 3.08], ["Ti", -1.19, -8.69, 4.39], ["Ti", -5.13, -10.32, 0.89], ["Ti", -5.7, -10.63, 3.4], ["Ti", -2.13, -10.43, 6.73], ["Ti", -4.05, -9.11, 8.38], ["Ti", -1.02, -8.46, 9.5], ["Ti", -5.04, -11.06, 5.93], ["Ti", -2.41, -10.7, 9.42], ["Ti", -3.77, -8.65, 5.74], ["Ti", -2.1, -10.68, 12.13], ["Ti", -4.11, -8.55, 13.35], ["Ti", -1.07, -8.71, 14.55], ["Ti", -5.07, -10.76, 10.85], ["Ti", -5.62, -10.81, 13.6], ["Ti", -2.03, -6.64, 1.89], ["Ti", -4.28, -4.81, 3.23], ["Ti", -1.01, -4.84, 4.47], ["Ti", -5.19, -6.86, 0.61], ["Ti", -2.02, -6.7, 6.96], ["Ti", -4.07, -4.56, 8.34], ["Ti", -0.99, -5.17, 9.51], ["Ti", -5.3, -6.64, 5.42], ["Ti", -5.43, -6.85, 8.15], ["Ti", -2.02, -6.79, 12.03], ["Ti", -4.25, -4.92, 13.39], ["Ti", -1.0, -4.99, 14.61], ["Ti", -5.11, -6.99, 10.86], ["Ti", -2.05, -3.07, 1.95], ["Ti", -4.16, -1.03, 3.25], ["Ti", -1.03, -1.15, 4.39], ["Ti", -5.13, -2.72, 0.66], ["Ti", -2.03, -3.24, 6.91], ["Ti", -4.11, -1.04, 8.3], ["Ti", -0.94, -0.64, 9.58], ["Ti", -5.15, -2.74, 5.69], ["Ti", -2.4, -2.91, 9.58], ["Ti", -0.57, -1.04, 7.03], ["Ti", -1.98, -3.36, 12.2], ["Ti", -4.14, -1.17, 13.54], ["Ti", -0.97, -1.42, 14.64], ["Ti", -5.04, -2.88, 10.78], ["Ti", -3.2, -1.03, 11.1], ["Ti", -0.37, -1.07, 12.04], ["Ti", -2.0, -14.55, 2.01], ["Ti", -4.11, -12.87, 3.44], ["Ti", -1.22, -12.47, 4.14], ["Ti", -5.04, -14.74, 0.73], ["Ti", -3.51, -12.53, 0.84], ["Ti", -2.06, -14.54, 7.13], ["Ti", -4.1, -12.65, 8.31], ["Ti", -0.96, -12.77, 9.58], ["Ti", -5.03, -14.59, 5.84], ["Ti", -0.41, -12.54, 6.75], ["Ti", -1.89, -14.29, 12.0], ["Ti", -4.01, -12.9, 13.34], ["Ti", -1.04, -12.3, 14.55], ["Ti", -5.12, -14.47, 10.86], ["Ti", -2.42, -14.64, 14.56], ["Ti", -8.13, -10.97, 1.96], ["Ti", -10.42, -8.75, 3.41], ["Ti", -7.31, -8.64, 4.31], ["Ti", -11.42, -10.36, 0.6], ["Ti", -9.44, -8.76, 0.94], ["Ti", -8.22, -10.9, 6.98], ["Ti", -10.39, -8.86, 8.4], ["Ti", -7.19, -8.77, 9.48], ["Ti", -11.37, -10.52, 5.7], ["Ti", -9.43, -8.7, 5.95], ["Ti", -6.4, -8.84, 6.8], ["Ti", -8.13, -10.73, 12.03], ["Ti", -10.29, -8.83, 13.33], ["Ti", -7.2, -8.72, 14.51], ["Ti", -11.38, -10.6, 10.74], ["Ti", -8.33, -6.74, 1.86], ["Ti", -10.31, -4.85, 3.15], ["Ti", -7.41, -4.72, 4.23], ["Ti", -11.28, -6.66, 0.69], ["Ti", -6.63, -4.72, 1.52], ["Ti", -8.11, -6.72, 7.0], ["Ti", -10.35, -4.8, 8.51], ["Ti", -7.29, -4.92, 9.28], ["Ti", -11.38, -6.97, 5.64], ["Ti", -9.81, -4.87, 5.89], ["Ti", -6.4, -4.76, 6.76], ["Ti", -8.18, -7.08, 12.03], ["Ti", -10.3, -4.94, 13.5], ["Ti", -7.38, -4.96, 14.18], ["Ti", -11.28, -6.99, 10.77], ["Ti", -9.44, -4.9, 11.06], ["Ti", -6.52, -4.86, 11.73], ["Ti", -8.32, -2.7, 1.99], ["Ti", -10.41, -0.92, 3.22], ["Ti", -7.36, -0.99, 4.27], ["Ti", -11.29, -2.96, 0.69], ["Ti", -8.4, -3.03, 7.01], ["Ti", -10.41, -1.08, 8.26], ["Ti", -7.31, -0.89, 9.53], ["Ti", -11.42, -2.68, 5.84], ["Ti", -6.8, -1.0, 6.84], ["Ti", -8.22, -2.65, 12.04], ["Ti", -10.38, -1.27, 13.38], ["Ti", -7.31, -0.96, 14.51], ["Ti", -11.38, -3.03, 10.82], ["Ti", -8.28, -14.4, 1.9], ["Ti", -10.47, -12.56, 3.34], ["Ti", -7.23, -12.69, 4.5], ["Ti", -11.5, -14.77, 0.84], ["Ti", -9.99, -12.5, 0.7], ["Ti", -8.37, -14.33, 7.07], ["Ti", -10.43, -12.44, 8.35], ["Ti", -7.25, -12.72, 9.6], ["Ti", -11.38, -14.69, 5.76], ["Ti", -8.28, -14.58, 12.08], ["Ti", -10.28, -12.31, 13.28], ["Ti", -7.3, -12.87, 14.64], ["Ti", -11.4, -14.34, 10.85], ["Ti", -11.92, -14.48, 13.54]]}, "notes_on_the_results": {"doubts": ["The perfect crystal should give zero, but gives 36 µΩ·cm in PBEsol, 36 µΩ·cm in r²SCAN and 36 µΩ·cm in LDA, as the fit can take low transitions between a crystal's own bands for scattering. But these cells' spectrum in PBEsol is flat on average up to 0.3 eV, and each method's value is within 10% of what its lowest 0.05 eV gives with no fit, so the fit probably doesn't err so here.", "The perfect crystal has few or slow carriers, which so few k-points sample poorly, so with few or weak defects the value may be off severalfold.", "In the relaxation up to 12% of a cell's atoms on sites moved by over 0.6 Å, so the lattice has partly rebuilt itself, and the name says only how it began.", "A cell changed its shape by 9%, which a film's surroundings might not allow."]}, "run_times": ["relaxations with the learned potential PET-MAD, and not DFT, 4 runs (192 atoms): 41 to 165 s each on 4 vCPUs (AMD EPYC, Intel Xeon).", "PBEsol relaxation, in VASP, 5 runs (192 atoms): 1,471 to 8,203 s each on 32 vCPUs (AMD EPYC, Intel Xeon).", "r²SCAN single point with optical matrix elements, in VASP, 6 runs (192 atoms): 2,264 to 18,194 s each on 32 vCPUs (AMD EPYC).", "PBEsol single point with optical matrix elements, in VASP, 6 runs (192 atoms): 1,622 to 11,089 s each on 32 vCPUs (AMD EPYC, Intel Xeon).", "LDA single point with optical matrix elements, in VASP, 6 runs (192 atoms): 1,778 to 9,765 s each on 32 vCPUs (AMD EPYC)."]}